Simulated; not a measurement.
{"formula": "LaAg4Zn2", "space_group": "I4/mmm", "property": "plasma frequency and Fermi velocity", "method": {"name": "r²SCAN", "program": "The DFT code and BoltzTraP2 26.3.1", "known_error": "In our tests on 28 metals, its plasma frequencies missed the measured ones by 13% in the median and were mostly too high, most of all in the magnets Fe and FeSn, at 1.7 and 2.6 times the measured."}, "notes": ["BoltzTraP2 interpolated the bands from 943 irreducible k-points. The sums over the Fermi surface are at 300 K, without spin–orbit coupling. The plasma frequency is Drude's, unscreened. All electrons are taken to have one mean free path λ, which isn't calculated. Correlations that make electrons heavier are left out."], "structure": {"cell": {"a": 7.055, "c": 5.359}, "sites": [["La", "2a", 0, 0, 0], ["Ag", "8h", 0.3046, 0.3046, 0], ["Zn", "4d", 0, 0.5, 0.25]], "relaxed_in": "r²SCAN", "starting_structure": "a calculated one from the Alexandria database"}, "values": {"plasma_frequency_eV": 4.89, "rms_fermi_velocity_1e5_m_per_s": 6.02, "resistivity_times_mean_free_path_1e-16_ohm_m2": 13.3, "lowest_plasma_frequency_eV": 4.74, "highest_plasma_frequency_eV": 5.19, "resistivity_times_mean_free_path_along_best_axis_1e-16_ohm_m2": 11.2, "resistivity_times_mean_free_path_along_worst_axis_1e-16_ohm_m2": 14.7}, "ground_state": {"method": "r²SCAN", "program": "dft", "energy_above_hull_meV_per_atom": 27, "magnetic_order": "none"}, "notes_on_the_results": {"notes": ["The plasma frequency is 4.74 eV in the ab plane and 5.19 along c, with a root mean square of 4.89. On their own k-mesh, these sums have 0.48 states per eV and atom at the Fermi level.", "The resistivity times λ is 14.7 × 10⁻¹⁶ Ω m² in the ab plane and 11.2 along c, with a harmonic mean of 13.3."]}, "run_times": {"this_property": ["r²SCAN single point with band energies, 2 runs (7 atoms, 320 k-points): 14 s (bands at 75 k-points) and 19 s (bands at 150 k-points) on 4 vCPUs (AMD EPYC).", "r²SCAN single point with band energies, 5 runs (7 atoms, 320 k-points): from 12 s (bands at 405 k-points) to 18 s (bands at 943 k-points) on 16 vCPUs (AMD EPYC), summing to 73 s.", "BoltzTraP2, band interpolation and Boltzmann transport, 4 runs (7 atoms, 4 bands): from 6 s (405 irreducible k-points) to 18 s (943 irreducible k-points) on 4 vCPUs (AMD EPYC), summing to 40 s.", "Together these used 24 vCPU-minutes."]}}